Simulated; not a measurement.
{"formula": "K2SO4", "space_group": "Pnma", "property": "the optical frequencies, with the atoms that move in each", "method": {"name": "lattice dynamics at Γ, starting from the crystal as relaxed in PBE+D3", "program": "our DFT code", "run_in": "PBE+D3", "as_run": ["Our DFT code calculated the vibrations at Γ by perturbation theory in PBE+D3, for the relaxed crystal."], "in_general": "The harmonic frequencies at the zone centre of the primitive cell are calculated in the ground state's own method and magnetic order, for a metal or an insulator. They leave out the longitudinal shift, anharmonicity and the rest of the zone, so they can't show that a crystal is stable. Against 15 or more crystals' measurements, r²SCAN's and HSE06's highest frequency was typically 2 or 3% off, more if soft. Our DFT code gives the force constants, or VASP the forces on displaced atoms, from which our own scripts take them. The scripts impose the crystal's symmetry and the acoustic sum rule, and find the modes."}, "notes": ["Our DFT code calculated the vibrations at Γ by perturbation theory in PBE+D3, for the relaxed crystal."], "values": {"lowest_optical_vibration_at_Γ_in_cm⁻¹": 38, "highest_vibration_at_Γ_without_the_longitudinal_shift_in_cm⁻¹": 1124}, "structure": {"cell": {"a": 7.482, "b": 5.771, "c": 10.09}, "sites": [["K", "4c", 0.0105, 0.25, 0.2016], ["K", "4c", 0.3287, 0.25, 0.9115], ["S", "4c", 0.2677, 0.25, 0.5802], ["O", "4c", 0.1999, 0.25, 0.44], ["O", "4c", 0.4668, 0.25, 0.5824], ["O", "8d", 0.1984, 0.038, 0.6491]], "relaxed_in": "PBE+D3", "starting_structure": "a measured one from the Crystallography Open Database"}, "notes_on_the_results": {"notes": ["Optical vibrations at Γ in cm⁻¹, each with the element that has the largest share of its kinetic energy: 38 (68% O), 45 (58% O), 64 (59% O), 67 (41% O), 72 (52% O), 75 (89% O), 80 (84% O), 82 (53% O), 86 (50% O), 94 (40% O), 94 (80% O), 98 (91% O), 99 (73% K), 100 (46% O), 101 (71% K), 106 (60% K), 106 (73% K), 108 (93% K), 108 (64% O), 112 (72% O), 114 (43% O), 117 (50% O), 117 (58% K), 120 (54% K), 121 (68% K), 123 (61% K), 129 (51% O), 130 (80% K), 130 (79% K), 134 (86% O), 137 (62% K), 138 (60% K), 140 (51% O), 140 (46% K), 144 (56% K), 144 (43% K), 152 (45% K), 153 (70% K), 156 (69% K), 157 (73% K), 164 (62% K), 167 (74% K), 170 (54% K), 180 (90% K), 183 (82% K), 420 (100% O), 422 (100% O), 423 (100% O), 423 (100% O), 426 (100% O), 429 (100% O), 430 (100% O), 430 (100% O), 577 (77% O), 579 (78% O), 580 (77% O), 580 (77% O), 581 (79% O), 582 (77% O), 583 (78% O), 584 (78% O), 586 (80% O), 587 (78% O), 591 (79% O), 596 (81% O), 938 (100% O), 939 (100% O), 939 (100% O), 939 (100% O), 1045 (55% O), 1057 (55% O), 1058 (55% O), 1059 (55% O), 1061 (55% O), 1063 (55% O), 1064 (55% O), 1081 (56% O), 1103 (55% O), 1104 (54% O), 1119 (55% O), 1124 (54% O). In a polar crystal these are the transverse frequencies.", "Each element's frequency in cm⁻¹, if one of its atoms moved in every primitive cell, all in step, with the other atoms held, as a root mean square over sites and directions: K 129, S 777 and O 578. The root mean square of all the frequencies at Γ, with the three acoustic ones as zero, is 531 cm⁻¹."]}, "run_times": {"this_calculation": ["Our DFT code, PBE+D3 DFPT Γ-point phonons with their ground state (28 atoms, 24 k-points): 2.0 min on 16 vCPUs (AMD EPYC)."]}}